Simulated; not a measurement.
{"formula": "Ba3V2Se3S4", "space_group": "P6_3", "property": "dielectric response", "method": {"name": "r²SCAN+rVV10 finite displacements for the vibrations and the Born charges, by forces and Berry phases, and PBEsol+U (U = 2.4 eV on V) perturbation theory for the electronic permittivity, at 0 K, in its magnetic order and averaged over that order's domains", "program": "dft", "known_error": "In our tests on magnetic insulators, nearly all with a U, PBEsol's electronic permittivity on its own structures was typically 17% above the measured one (17 crystals, whose mean errors ran from 5 to 40%), and in CrN, where it stood in as it does here, both permittivities were about 35% above those of one measured film."}, "notes": ["The indices and the reflectance, at normal incidence, hold well below the gap and above the vibrations, and the polarisability is by Clausius and Mossotti's relation. A single permittivity is a mean over directions, and the single index and the reflectance follow from the mean electronic permittivity. The principal indices are listed lowest first, and the birefringence is their spread.", "Tensors have x along a and y in the plane of a and b, and a Born tensor is that of the atom at its site's listed position, with a row for each direction of the field. An element's sites are numbered in the structure's order.", "The listed frequencies are harmonic, at Γ and transverse, with each degenerate set given once. Stability away from Γ wasn't calculated.", "The static permittivity is for a cell that keeps its shape, so it leaves out any part from a piezoelectric strain.", "The remaining notes are on the crystal's structure and ground state.", "r²SCAN+rVV10 can choose the wrong magnetic order, or give one to a crystal that really has none."], "caution": "Some of these results are doubtful; see the notes after them.", "structure": {"cell": {"a": 11.228, "c": 5.971}, "sites": [["Ba", "6c", 0.1482, 0.3643, 0], ["V", "2a", 0, 0, 0.2316], ["V", "2b", "1/3", "2/3", 0.5388], ["Se", "6c", 0.112, 0.577, 0.6578], ["S", "2b", "1/3", "2/3", 0.1836], ["S", "6c", 0.0808, 0.2015, 0.481]], "relaxed_in": "r²SCAN+rVV10", "starting_structure": "a guess, made by putting other elements into another crystal's structure, and relaxing or resizing it with learned potentials"}, "values": {"static_permittivity": 14.4, "electronic_permittivity": 7.35, "ionic_permittivity": 7.01, "refractive_index": 2.71, "principal_refractive_indices": [2.65, 2.65, 2.828], "birefringence": 0.177, "reflectance_below_the_gap": 0.213, "electronic_polarisability_Å3_per_formula_unit": 52.8, "static_permittivity_tensor": [[12.5, 0, 0], [0, 12.5, 0], [0, 0, 18.1]], "electronic_permittivity_tensor": [[7.02, 0, 0], [0, 7.02, 0], [0, 0, 8.0]], "born_charges_e": [{"site": "Ba", "mean": 2.82, "tensor": [[2.1, -0.15, -0.13], [-0.03, 3.75, -0.36], [0, 0.13, 2.6]]}, {"site": "V1", "mean": 2.56, "tensor": [[1.73, -0.02, 0], [0.02, 1.73, 0], [0, 0, 4.22]]}, {"site": "V2", "mean": 2.88, "tensor": [[2.85, 0.12, 0], [-0.12, 2.85, 0], [0, 0, 2.94]]}, {"site": "Se", "mean": -1.8, "tensor": [[-3.05, -0.79, 0.77], [-0.7, -1.27, 0.39], [0.35, 0.15, -1.08]]}, {"site": "S1", "mean": -1.79, "tensor": [[-0.93, 0.04, 0], [-0.04, -0.93, 0], [0, 0, -3.51]]}, {"site": "S2", "mean": -2.23, "tensor": [[-1.6, 0.13, -0.02], [0.01, -2.36, 0.01], [-0.04, 0.02, -2.74]]}], "infrared_active_frequencies_cm-1": [35, 51, 59, 72, 83, 87, 94, 107, 126, 131, 136, 154, 186, 195, 202, 213, 250, 270, 300, 306, 375, 486], "permittivity_that_each_adds": [0.24, 0.24, 0.25, 0.23, 1.24, 0.93, 0.41, 0.11, 0.54, 0.86, 0.0, 0.0, 0.1, 0.0, 0.01, 1.08, 0.02, 0.0, 0.0, 0.4, 0.23, 0.12], "other_optical_frequencies_cm-1": [55, 56, 60, 61, 76, 88, 90, 99, 106, 113, 126, 157, 165, 187, 206, 211, 227, 234, 237, 254, 269, 282, 389, 488], "highest_polar_longitudinal_frequency_cm-1": 498}, "ground_state": {"method": "r²SCAN+rVV10", "program": "dft", "energy_above_hull_meV_per_atom": 0, "magnetic_order": "ferromagnetic", "kind_of_order_is_decided_in_this_method": false}, "notes_on_the_results": {"notes": ["Perturbation theory here doesn't take r²SCAN with spin, so the electronic permittivity is PBEsol+U's, on the same structure. HSE06 gave no electronic permittivity. Its response stopped, since the state that its electrons had reached wasn't a minimum of the energy. So PBEsol stood in for HSE06, with a U of 2.4 eV on V. In our tests PBEsol+U's value was 8 to 34% above HSE06's in seven magnets, and 81% in one with a narrow gap, so it doesn't compare well with another crystal's in HSE06.", "Of the 7.01 that the ions add to the mean permittivity, 1.24 comes from the vibration at 83 cm⁻¹ (kinetic energy 47% Ba and 36% Se), 1.08 from that at 213 cm⁻¹ (60% V and 40% S) and 0.93 from that at 87 cm⁻¹ (47% Se, 32% Ba and 15% V). The lowest vibration that adds 0.1 or more is at 35 cm⁻¹ (75% Ba and 19% Se), and adds 0.24. The polar vibrations' mean frequency, weighted by what each adds and taken over inverse squares, is 89 cm⁻¹.", "The lowest optical vibration's kinetic energy is 75% Ba and 19% Se, and the highest one's 55% S and 45% V.", "With so narrow a gap the electronic permittivity can be far off.", "For comparison, the crystal was relaxed again and calculated wholly in PBEsol, with a U of 2.4 eV on V, without dispersion forces. Its volume there is 2.4% smaller, and its space group is P1. Its gap on the k-mesh is then 0.89 eV. That gives a mean electronic permittivity of 7.59 and a static one of 15.1, with the lowest vibration at 35 cm⁻¹. That relaxation, and any run in PBEsol with phonons or Berry phases, count in this record's times, but not in its values.", "The remaining notes are on the crystal's structure and ground state.", "The magnetic order is undecided, since the lowest states are too close to rank with confidence.", "A distortion to a lower symmetry shifts atoms by up to 0.02 Å, which is averaged out in the structure that is given.", "Calculated moments can open a gap as narrow as this crystal's in one that is really a metal, as r²SCAN's do in TaSe₂, though a real gap may also be wider."]}, "run_times": {"this_property": ["r²SCAN+rVV10 finite-difference Γ-point phonons with their ground state (24 atoms, 64 k-points, spin-polarised): 1.8 h on 16 vCPUs (Intel Xeon).", "r²SCAN+rVV10 single point with Berry-phase polarisation, 73 runs (24 atoms, 112 k-points, spin-polarised): 1.7 to 9.4 min each on 16 vCPUs, summing to 6.2 h.", "HSE06 single point (24 atoms, 12 k-points, spin-polarised): 4.6 min on 16 vCPUs (Intel Xeon).", "HSE06 DFPT permittivity and Born charges with their ground state, stopped by an error, 2 runs (24 atoms, 12 k-points, spin-polarised): 39 to 46 min each on 32 vCPUs (Intel Xeon).", "PBEsol+U single point, 5 runs (24 atoms, spin-polarised): from 29 s (12 k-points, light settings) to 94 s (16 k-points) on 4 vCPUs (Intel Xeon), summing to 4.3 min.", "PBEsol+U single point, 5 runs (24 atoms, spin-polarised): from 27 s (16 k-points) to 3.6 min (96 k-points) on 16 vCPUs (Intel Xeon), summing to 7.0 min.", "PBEsol+U search for the lowest filling of the orbitals (24 atoms, 9 k-points, spin-polarised, light settings): 8.6 min on 16 vCPUs (Intel Xeon).", "PBEsol+U search for the lowest filling of the orbitals, 3 runs (24 atoms, spin-polarised, light settings): from 87 s (9 k-points) to 22 min (8 k-points) on 4 vCPUs (Intel Xeon), summing to 25 min.", "PBEsol+U single point with band energies, 5 runs (24 atoms, spin-polarised): from 72 s (80 k-points, bands at 46 k-points) to 9.4 min (64 k-points, bands at 140 k-points) on 16 vCPUs, summing to 19 min.", "PBEsol+U DFPT permittivity and Born charges with their ground state (24 atoms, 48 k-points, spin-polarised): 59 min on 32 vCPUs (Intel Xeon).", "PBEsol+U relaxation, 3 runs (24 atoms, spin-polarised): from 62 s (80 k-points, 2 steps) to 2.7 min (32 k-points, 7 steps) on 16 vCPUs, summing to 5.5 min.", "PBEsol+U DFPT Γ-point phonons, permittivity and Born charges with their ground state (24 atoms, 48 k-points, 288-point k-mesh for the field's response in a reduced basis, spin-polarised): 3.2 h on 32 vCPUs (Intel Xeon).", "Together these used 319 vCPU-hours."]}}